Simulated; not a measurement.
{"series": "Binding of C₃H₂O₄²⁻, to give Pd(II) with n × malonate, at a net charge of +2 − 2n", "what_changes": "the number of ligands, n", "about": "These values are gathered from the members' own records, and the series may have further members that aren't given here. A pair of members is compared in the methods that have both. The methods disagree on it if two put it in opposite orders, each by more than any stated margin, and it's otherwise too close to tell if one is within that margin. Signs are counted likewise. A percentage is null where the mean size is within the margin. Agreement between methods doesn't show that they're right.", "quantities": [{"quantity": "log₁₀ K of binding, with 12 outer waters", "methods_and_checks": ["Single points in def2-TZVPD and SMD water, with any CCSD(T) in a local approximation (DLPNO) and near its basis limit, on B3LYP-D4's structures and vibrations of the lowest forms that a learned potential proposed, at 25 °C. Any CCSD(T) has ωB97M-V's outer waters. All methods share their arrangements, which scatter by about 6 kJ/mol a solute, so small differences between members may be chance. Against 553 binding constants that were measured, or follow from measured constants, ωB97M-V's values with 12 outer waters were 2.5 powers of ten off on average (50% of their mean size), with a mean error of +1.8. The other methods' average misses were: PBE0-D3(BJ) 3.3, r²SCAN-D4 2.9, CCSD(T) 2.5 (on 131). Between like-charged cases that differ only in the ion or the ligand, the 2741 changes were off by 67% of their measured mean size, and 92% of the 1754 of a power of ten or more had the right sign. Within one oxidation state, the 2708 changes were off by 67% of their measured mean size, and 92% of the 1736 of a power of ten or more had the right sign. The check of ωB97M-V, whose marks were 2 powers of ten, 50% and 85%, was missed."], "members": [{"member": "n = 1", "note": "[Pd(H₂O)₄]²⁺ + C₃H₂O₄²⁻ ⇌ [Pd(C₃H₂O₄)(H₂O)₂] + 2 H₂O. Its record lists a doubt.", "ωB97M-V": 9.6, "PBE0-D3(BJ)": 10.7, "r²SCAN-D4": 10.6, "CCSD(T)": 12.9}, {"member": "n = 2", "note": "[Pd(C₃H₂O₄)(H₂O)₂] + C₃H₂O₄²⁻ ⇌ [Pd(C₃H₂O₄)₂]²⁻ + 2 H₂O.", "ωB97M-V": 5.6, "PBE0-D3(BJ)": 5.8, "r²SCAN-D4": 5.9, "CCSD(T)": 6.1}], "agreement": {"margin": 0.5, "all methods": {"on_each_member's_sign": {"agree": 2, "disagree": 0}, "on_each_pair's_order": {"agree": 1, "disagree": 0}}, "PBE0-D3(BJ) against ωB97M-V": {"on_each_member's_sign": {"agree": 2, "disagree": 0}, "on_each_pair's_order": {"agree": 1, "disagree": 0}, "mean_difference": 0.65, "mean_absolute_difference_as_percent_of_the_mean_size": 8.6, "mean_absolute_difference_in_changes_between_members_as_percent_of_their_mean_size": 22.5}, "r²SCAN-D4 against ωB97M-V": {"on_each_member's_sign": {"agree": 2, "disagree": 0}, "on_each_pair's_order": {"agree": 1, "disagree": 0}, "mean_difference": 0.65, "mean_absolute_difference_as_percent_of_the_mean_size": 8.6, "mean_absolute_difference_in_changes_between_members_as_percent_of_their_mean_size": 17.5}, "CCSD(T) against ωB97M-V": {"on_each_member's_sign": {"agree": 2, "disagree": 0}, "on_each_pair's_order": {"agree": 1, "disagree": 0}, "mean_difference": 1.9, "mean_absolute_difference_as_percent_of_the_mean_size": 25.0, "mean_absolute_difference_in_changes_between_members_as_percent_of_their_mean_size": 70.0}}}, {"quantity": "log₁₀ K of binding, with no outer waters", "methods_and_checks": ["Single points in def2-TZVPD and SMD water, with any CCSD(T) in a local approximation (DLPNO) and near its basis limit, on B3LYP-D4's structures and vibrations of the lowest forms that a learned potential proposed, at 25 °C. Each species' form was chosen by ωB97M-V, allowing for outer waters, and so needn't be its lowest without them, or in another method. Against 553 binding constants that were measured, or follow from measured constants, ωB97M-V's values with no outer waters were 9.3 powers of ten off on average (185% of their mean size), with a mean error of +9.3. The other methods' average misses were: PBE0-D3(BJ) 10.0, r²SCAN-D4 10.1, LC-ωPBE-D3(BJ) 10.4, CCSD(T) 9.1 (on 188). Between like-charged cases that differ only in the ion or the ligand, the 2741 changes were off by 121% of their measured mean size, and 93% of the 1754 of a power of ten or more had the right sign. Within one oxidation state, the 2708 changes were off by 120% of their measured mean size, and 93% of the 1736 of a power of ten or more had the right sign. The check of ωB97M-V, whose marks were 2 powers of ten, 50% and 85%, was missed."], "members": [{"member": "n = 1", "note": "[Pd(H₂O)₄]²⁺ + C₃H₂O₄²⁻ ⇌ [Pd(C₃H₂O₄)(H₂O)₂] + 2 H₂O. Its record lists a doubt.", "ωB97M-V": 25.2, "PBE0-D3(BJ)": 26.8, "r²SCAN-D4": 28.5, "LC-ωPBE-D3(BJ)": 25.9, "CCSD(T)": 28.5}, {"member": "n = 2", "note": "[Pd(C₃H₂O₄)(H₂O)₂] + C₃H₂O₄²⁻ ⇌ [Pd(C₃H₂O₄)₂]²⁻ + 2 H₂O.", "ωB97M-V": 15.7, "PBE0-D3(BJ)": 16.4, "r²SCAN-D4": 17.5, "LC-ωPBE-D3(BJ)": 16.2, "CCSD(T)": 16.2}], "agreement": {"margin": 0.5, "all methods": {"on_each_member's_sign": {"agree": 2, "disagree": 0}, "on_each_pair's_order": {"agree": 1, "disagree": 0}}, "PBE0-D3(BJ) against ωB97M-V": {"on_each_member's_sign": {"agree": 2, "disagree": 0}, "on_each_pair's_order": {"agree": 1, "disagree": 0}, "mean_difference": 1.15, "mean_absolute_difference_as_percent_of_the_mean_size": 5.6, "mean_absolute_difference_in_changes_between_members_as_percent_of_their_mean_size": 9.5}, "r²SCAN-D4 against ωB97M-V": {"on_each_member's_sign": {"agree": 2, "disagree": 0}, "on_each_pair's_order": {"agree": 1, "disagree": 0}, "mean_difference": 2.55, "mean_absolute_difference_as_percent_of_the_mean_size": 12.5, "mean_absolute_difference_in_changes_between_members_as_percent_of_their_mean_size": 15.8}, "LC-ωPBE-D3(BJ) against ωB97M-V": {"on_each_member's_sign": {"agree": 2, "disagree": 0}, "on_each_pair's_order": {"agree": 1, "disagree": 0}, "mean_difference": 0.6, "mean_absolute_difference_as_percent_of_the_mean_size": 2.9, "mean_absolute_difference_in_changes_between_members_as_percent_of_their_mean_size": 2.1}, "CCSD(T) against ωB97M-V": {"on_each_member's_sign": {"agree": 2, "disagree": 0}, "on_each_pair's_order": {"agree": 1, "disagree": 0}, "mean_difference": 1.9, "mean_absolute_difference_as_percent_of_the_mean_size": 9.3, "mean_absolute_difference_in_changes_between_members_as_percent_of_their_mean_size": 29.5}}}, {"quantity": "the product's shortest bond from the centre to that ligand, in Å", "methods_and_checks": ["B3LYP-D4 in C-PCM water, with no outer waters. Each species' form was chosen by ωB97M-V, allowing for outer waters, and so needn't be its lowest without them, or in another method."], "members": [{"member": "n = 1", "note": "In [Pd(C₃H₂O₄)(H₂O)₂].", "B3LYP-D4": 1.984}, {"member": "n = 2", "note": "In [Pd(C₃H₂O₄)₂]²⁻.", "B3LYP-D4": 2.02}]}]}